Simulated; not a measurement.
{"formula": "TlNp2Cl7", "space_group": "C2/m", "property": "relaxed structure and formation energy", "method": {"name": "r²SCAN+U (U = 1 eV on Np)", "program": "dft", "known_error": "On 18 oxides and halides of Np and Pu in our tests, each left out of the fit of its elements' energies, it missed measured formation enthalpies by 0.04 eV per atom on average, but, partly against estimated enthalpies, it put some halides 0.05 to 0.27 too low."}, "notes": ["A learned potential took the relaxation's first steps, and DFT finished it. No distortion of lower symmetry was looked for, except any that an order of spins or orbitals brings, so the crystal may be unstable against one.", "The values with spin–orbit coupling rest on a further run, with no atom moved and the spins started along c. All the others leave it out.", "The hull is built from a list of measured and predicted phases of these elements, in the same method. Most of those were relaxed by a learned potential and then loosely by DFT, which in a few left the potential's cell as it was.", "The energies of the metals with a U, and of O₂, F₂ and Cl₂, each have a shift that is fitted to measured formation enthalpies.", "In our tests on halides, partly against estimated enthalpies, the method favoured trivalent Np too much, by up to 0.25 eV per atom, which bears on the energy above the hull.", "A label such as Cl1 counts that element's sites, in the structure's order.", "The formation energy is relative to hcp Tl, Np's fitted energy and Cl₂'s fitted energy.", "Our list of phases has no other structure of this formula, so none was compared.", "The moments on neptunium are the spins alone, without the orbital moment, which opposes the spin and is usually as large or larger. The real moments on neptunium, and their order, may be quite different, or they may vanish.", "Neptunium has no stable isotope, so this crystal is radioactive.", "The formation energy isn't corrected for spin–orbit coupling.", "In our tests on NpO₂ and PuO₂, the gap in r²SCAN+U was 0.9 to 1.4 eV too narrow (against the measured gaps in McCleskey et al., J. Appl. Phys. 113, 013515, 2013).", "With spin–orbit coupling a gap in r²SCAN+U is usually too narrow, so it needn't be nearer the real one than the gap without.", "r²SCAN+U can choose the wrong magnetic order, or give one to a crystal that really has none."], "caution": "Some of these results are doubtful; see the notes after them.", "structure": {"cell": {"a": 14.021, "b": 8.784, "c": 5.482, "beta": 99.3}, "sites": [["Tl", "2a", 0, 0, 0], ["Np", "4i", 0.3017, 0, 0.4906], ["Cl", "2d", 0, 0.5, 0.5], ["Cl", "4i", 0.2755, 0, 0.9831], ["Cl", "8j", 0.1362, 0.1922, 0.4218]], "relaxed_in": "r²SCAN+U (U = 1 eV on Np)", "before_relaxation": {"source": "a calculated one from the Alexandria database", "space_group": "C2/m", "cell": {"a": 14.053, "b": 8.734, "c": 5.451, "beta": 98.83}, "sites": [["Tl", "2a", 0, 0, 0], ["Np", "4i", 0.3027, 0, 0.4895], ["Cl", "2d", 0, 0.5, 0.5], ["Cl", "4i", 0.281, 0, 0.9845], ["Cl", "8j", 0.138, 0.1917, 0.4224]]}}, "values": {"formation_energy_eV_per_atom": -2.142, "energy_above_hull_meV_per_atom": 73, "band_gap_eV": 2.61, "gap_is_direct": false, "least_direct_gap_eV": 2.67, "density_g_per_cm3": 4.62, "volume_Å3_per_atom": 33.32, "magnetic_order": "ferromagnetic", "kind_of_order_is_decided_in_this_method": false, "net_moment_μB_per_formula_unit": 8.0, "band_gap_with_spin_orbit_eV": 2.38, "dimensions_of_bonding": 3, "is_polar": false, "nearest_neighbours_Å": {"Np–Cl": 2.75, "Tl–Cl": 3.23}, "neighbours": {"Tl": "4 Cl at 3.23 Å [TlCl₄, flat, with angles of 63, 117 and 180°]", "Np": "7 Cl at 2.75 to 2.86 Å [distorted NpCl₇ pentagonal bipyramid]", "Cl1": "2 Np at 2.77 Å (180° apart)", "Cl2": "2 Np at 2.75 and 2.78 Å (165° apart)", "Cl3": "2 Np at 2.85 and 2.86 Å (109° apart) and 1 Tl at 3.23 Å"}, "lowest_mixture_of_other_formulas": [{"formula": "NpCl3", "space_group": "P6_3/m", "share_of_atoms": 0.6, "formation_energy_eV_per_atom": -2.461, "structure_is_from": "the Materials Project"}, {"formula": "Tl2NpCl5", "space_group": "Pnma", "share_of_atoms": 0.4, "formation_energy_eV_per_atom": -1.848, "structure_is_from": "Alexandria"}], "energy_above_that_mixture_meV_per_atom": 73}, "notes_on_the_results": {"notes": ["The lowest orders that were compared lie within 1 meV per magnetic atom of each other, so in this method the crystal would order only below about 10 K, if at all, unless other pairs of spins couple more strongly.", "Through its 4 Cl, Tl shares edges with 2 Np, and corners with 4 Np. Through its 7 Cl, Np shares edges with 1 Tl and 2 Np, and corners with 2 Tl and 3 Np.", "The magnetic order is undecided, since the lowest states are too close to rank with confidence.", "The gap depends on the order: in r²SCAN+U and on the same k-points, another state, with opposed spins and no net moment, has a gap that is 0.15 eV wider.", "Occupations of the f shells' natural orbitals, out of 1 for each spin, with U = 1 eV on Np: Np, majority 1.00 × 2, 0.99 × 2, 0.04, 0.03, 0.02 and minority 0.03 × 2, 0.02 × 3, 0.01 × 2. These 5f orbitals are found without spin–orbit coupling, which would mix them, so the real states are combinations of them.", "The electrons with a U may settle in several states, and this is the lowest that a search found in this cell.", "The band gap is indirect, from the zone-boundary point k = (0.5, 0.5, 0) to the zone-boundary point k = (0, 0, 0.5). Both edges of the gap belong to the majority spin. The least direct gap within one spin lies at the zone-boundary point k = (0.5, 0.5, 0). Here k is in the reciprocal axes of the conventional cell."]}, "run_times": {"relaxation_and_ground_state": ["The learned potential PET-OMat, first guess at the structure, which DFT may not use (10 atoms): 7 s on 4 vCPUs (Intel Xeon).", "r²SCAN+U single point, 16 runs (spin-polarised): from 22 s (10 atoms, 24 k-points, light settings) to 2.5 min (10 atoms, 30 k-points) on 4 vCPUs, summing to 14 min.", "r²SCAN+U single point, 4 runs (20 atoms, spin-polarised, light settings): from 27 s (16 k-points) to 32 s (18 k-points) on 16 vCPUs (Intel Xeon), summing to 2.0 min.", "r²SCAN+U search for the lowest filling of the orbitals, 2 runs (10 atoms, 9 k-points, spin-polarised, light settings): 99 s to 1.9 min each on 4 vCPUs (Intel Xeon).", "r²SCAN+U relaxation, 4 runs (spin-polarised): from 3.6 min (10 atoms, 30 k-points, 10 steps) to 4.2 min (10 atoms, 144 k-points, 2 steps) on 16 vCPUs (Intel Xeon), summing to 16 min.", "r²SCAN+U single point with band energies, 2 runs (10 atoms, 144 k-points, spin-polarised): 55 s (bands at 81 k-points) and 71 s (bands at 28 k-points) on 16 vCPUs (Intel Xeon).", "r²SCAN+U single point with band energies (10 atoms, 24 k-points, bands at 14 k-points, spin-polarised): 68 s on 4 vCPUs (Intel Xeon).", "r²SCAN+U+SOC single point with band energies, 2 runs (10 atoms, 24 k-points): 3.0 min (bands at 14 k-points) and 11 min (with a search for the band edges over many further k-points) on 16 vCPUs (Intel Xeon).", "Together these used 10 vCPU-hours."]}}